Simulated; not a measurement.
{"formula": "CaGe2O5", "space_group": "C2/c", "property": "band gap's change with temperature", "method": {"name": "the non-adiabatic theory of Allen, Heine and Cardona, with r²SCAN's electrons and harmonic phonons from displaced atoms in a supercell", "program": "VASP 6.6.1, with our DFT code for the Born charges and the electronic permittivity; UPET 0.3.1 for the learned potentials; phonopy 4.13.0 to test the phonons; and our own scripts for the force constants, the longest polar waves and Fröhlich's estimate", "known_error": "In our tests on tetrahedral group IV, III–V and II–VI semiconductors, 12 slopes near 300 K were typically 12% off measurement, mostly too gentle, and 15 zero-point shifts 40% off (most against the values in Miglio et al., arXiv:2011.12765), mostly too large in size, but other crystals may err far more: in LiH the method missed nearly all of the gap's measured fall from 0 to 300 K."}, "notes": ["The phonons were calculated in one supercell, of 96 atoms and with one wave vector for its electrons, and interpolated to a mesh of 14×14×12, with a correction for longer polar waves.", "A broadening of the levels by 20 meV leaves the polar phonons' part of the slope unsure by about 20%, and usually too steep.", "Each shift, and each change of the cell, is from the static crystal, whose atoms are at rest. A band edge's shift is positive upward in energy. The edges' wave vectors are the ground state's, and a real or warm crystal may order its valleys otherwise. Excitons, spin–orbit coupling and the phonons' anharmonicity are left out.", "Fröhlich's binding, αħω, is what the field of the polar phonons alone would give a carrier at its band edge, and is only for comparison. Its mass is the square of the mean of √m over directions and over the edge's bands, a polar phonon's energy from the edge.", "A band edge's k is in the reciprocal vectors of the cell that is given.", "The remaining notes are on the crystal's structure and ground state.", "A measured crystal that otherwise matches it is reported with a distortion to a lower symmetry, which the calculated one lacks.", "The gap in r²SCAN is typically 20 to 30% too narrow, by our tests."], "caution": "Some of these results are doubtful; see the notes after them.", "values": {"slope_at_300_K_meV_per_K": null, "zero_point_shift_meV": null, "shift_at_300_K_meV": null}, "structure": {"cell": {"a": 6.558, "b": 8.786, "c": 6.887, "beta": 113.21}, "sites": [["Ca", "4e", 0, 0.3291, 0.25], ["Ge", "4a", 0, 0, 0], ["Ge", "4e", 0, 0.685, 0.25], ["O", "4e", 0, 0.0689, 0.25], ["O", "8f", 0.1055, 0.202, 0.6017], ["O", "8f", 0.1934, 0.44, 0.9267]], "relaxed_in": "r²SCAN", "starting_structure": "a calculated one from the Materials Project"}, "ground_state": {"method": "r²SCAN", "program": "our DFT code", "energy_above_hull_meV_per_atom": 0, "band_gap_eV": 3.47, "magnetic_order": "none"}, "notes_on_the_results": {"notes": ["No value is given.", "In r²SCAN a phonon branch is imaginary or nearly so between the wave vectors that were calculated.", "Either the crystal is close to a distortion or the interpolation fails, and harmonic averages can't be trusted.", "The run's numbers follow all the same, and may be far off.", "At a fixed lattice, zero-point motion moves the valence edge (at a point near k = (0.33, 0.04, −0.2)) by +386 meV and the conduction edge (at Γ) by −187, and so the gap by −572.", "At 300 K these are +470, −235 and −705 meV.", "For comparison, the long-range field of polar phonons alone would bind a hole by 351 meV (α = 4.9, with ⟨√m⟩² = 3.3 electron masses), and an electron by 116 meV (α = 1.6, with ⟨√m⟩² = 0.36 electron masses).", "That is Fröhlich's αħω, with ε∞ = 3.5, ε₀ = 11.2 and a mean polar phonon of 70 meV.", "The phonons' mean energy is 50 meV.", "The atoms' root mean square displacements along one axis at 0 and 300 K are, in pm: O 5.4 and 7.9; Ca 4.9 and 8.8; Ge 3.3 and 5.9.", "The crystal distorts, or has imaginary modes at rest or under a slight strain, in the learned potential PET-OMAD, which relaxes the structure in place of DFT.", "The thermal expansion is left out, since in the learned potential PET-MAD, which relaxes the structure in place of DFT, the crystal's phonons, averaged over its pulls and pushes, have an imaginary mode of 39i cm⁻¹.", "It may be unstable, or turn so under a slight strain, but a potential can also invent such a mode.", "Without the expansion there are no totals.", "At a fixed lattice, the gap changes by −0.846 meV/K near 300 K.", "None of these shifts is settled.", "Halving that mesh moves the shifts at 0 and 300 K by 20 and 14 meV, and the slope by 0.04 meV/K.", "Some phonons come out imaginary or next to zero from the interpolation, and the imaginary ones are left out.", "A second run, in a wider supercell, could outlast the 20 hours that a run is given here.", "In VASP's runs for the vibrations, the gap between the wave vectors of the ground state's edges is 3.41 eV before any shift."]}, "run_times": {"this_property": ["Our DFT code, r²SCAN single point (16 atoms, 48 k-points): 11 s on 4 vCPUs (Intel Xeon).", "Our DFT code, r²SCAN DFPT permittivity and Born charges with their ground state (16 atoms, 48 k-points, further k-points of its own for the field's response): 16 s on 16 vCPUs (AMD EPYC).", "The learned potential PET-OMAD, relaxation, and quasi-harmonic phonons in supercells (16-atom unit cell): 88 s on 16 vCPUs (AMD EPYC).", "The learned potential PET-MAD, relaxation, and quasi-harmonic phonons in supercells (16-atom unit cell): 2.6 min on 16 vCPUs (AMD EPYC).", "Our DFT code, r²SCAN single point with band energies (16 atoms, 48 k-points, bands at 1 k-point): 6 s on 4 vCPUs (Intel Xeon)."]}}